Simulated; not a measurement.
{"formula": "K3Ag3HgCl8", "space_group": "R-3m", "property": "electric field gradients and quadrupole couplings", "method": {"name": "r²SCAN+rVV10", "program": "dft", "known_error": "These runs use's own PAW data, which differ from the ground state's."}, "notes": ["The gradients are for atoms at rest. Vzz is the tensor's principal value of largest size. A coupling is the size of eQVzz/h, for the isotope's tabulated quadrupole moment Q (Stone, IAEA, INDC(NDS)-0833, 2021). A site's number counts its element's sites in the structure's order.", "Spin–orbit coupling is left out, which can move the gradients at and beside Hg. In our tests it moved some heavy elements' by next to nothing, and Bi's in Bi₂Se₃ by over half.", "We haven't compared a gradient at Hg with measurement, so the known error doesn't cover it.", "The remaining notes are on the crystal's structure and ground state.", "r²SCAN+rVV10 puts Cu's and Ag's filled d levels too high, so such a compound's gap is typically 1 to 2 eV too narrow, and can close."], "structure": {"cell": {"a": 8.08, "c": 20.839}, "sites": [["K", "9d", 0.5, 0, 0.5], ["Ag", "9e", 0.5, 0, 0], ["Hg", "3a", 0, 0, 0], ["Cl", "6c", 0, 0, 0.2613], ["Cl", "18h", 0.1628, 0.8372, 0.0699]], "relaxed_in": "r²SCAN+rVV10", "starting_structure": "a calculated one from the Alexandria database"}, "values": {"sites": {"K": {"Vzz_1e21_V_per_m2": -1.43, "asymmetry": 0.3, "isotope": "39K", "quadrupole_coupling_size_MHz": 2.08, "highest_NQR_line_MHz": 1.06}, "Ag": {"Vzz_1e21_V_per_m2": 1.94, "asymmetry": 0.01}, "Hg": {"Vzz_1e21_V_per_m2": 4.48, "asymmetry": 0.0, "Vzz_axis": "along c", "isotope": "201Hg", "quadrupole_coupling_size_MHz": 41.9, "highest_NQR_line_MHz": 21.0}, "Cl1": {"Vzz_1e21_V_per_m2": -0.47, "asymmetry": 0.0, "isotope": "35Cl", "quadrupole_coupling_size_MHz": 0.924, "highest_NQR_line_MHz": 0.462}, "Cl2": {"Vzz_1e21_V_per_m2": 5.14, "asymmetry": 0.14, "isotope": "35Cl", "quadrupole_coupling_size_MHz": 10.1, "highest_NQR_line_MHz": 5.09}}}, "ground_state": {"method": "r²SCAN+rVV10", "program": "dft", "energy_above_hull_meV_per_atom": 40, "magnetic_order": "none"}, "notes_on_the_results": {"notes": ["The remaining notes are on the crystal's structure and ground state.", "The crystal's relaxation began in space group C2/m with 15 atoms in the primitive cell, and ended within 0.03 Å of the higher symmetry of space group R-3m."]}, "run_times": {"this_property": ["r²SCAN+rVV10 single point with electric field gradients (15 atoms, 120 k-points): 60 s on 4 vCPUs (Intel Xeon)."]}}